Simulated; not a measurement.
{"formula": "Bi10Se3", "space_group": "R-3m", "property": "Bader charges", "method": {"name": "r²SCAN+rVV10, with Bader's analysis of the density", "program": "our DFT code", "known_error": "In our tests on over 100 crystals, our DFT code's and VASP's mean charges of an element differed by 0.01 e in the median, and by about 0.3 e at most, in perchlorates, where our DFT code's match a calculation with all the electrons."}, "notes": ["Sites are numbered by element in the order of the structure's list, and are given only where an element's atoms differ by 0.05 e or more.", "A Bader charge is not an oxidation state: in a salt it's usually smaller, and in an alloy it also counts how the atoms share the space.", "Our own script averages the atoms' charges, and gives any maximum of the density on a bond between two like atoms of a non-metal or metalloid to those atoms.", "Electrons between the atoms, as in an electride, count as an atom's unless the density has a maximum there.", "The values leave out spin–orbit coupling."], "caution": "The crystal's structure or ground state is in some doubt; see the notes after the results.", "structure": {"cell": {"a": 4.392, "c": 76.649}, "sites": [["Bi", "6c", 0, 0, 0.0728], ["Bi", "6c", 0, 0, 0.1499], ["Bi", "6c", 0, 0, 0.2387], ["Bi", "6c", 0, 0, 0.3103], ["Bi", "6c", 0, 0, 0.4615], ["Se", "3a", 0, 0, 0], ["Se", "6c", 0, 0, 0.3752]], "relaxed_in": "r²SCAN+rVV10", "starting_structure": "a calculated one, made by putting other elements into a structure from the Materials Project or the Crystallography Open Database and relaxing it with the learned potential PET-OMat"}, "values": {"mean_charges_e": {"Bi": 0.24, "Se": -0.78}, "charges_of_unlike_sites_e": {"Bi1": 0.19, "Bi2": -0.01, "Bi3": -0.06, "Bi4": 1.03, "Bi5": 0.03, "Se1": -0.87, "Se2": -0.74}, "mean_basin_volumes_Å3": {"Bi": 33.3, "Se": 31.3}}, "ground_state": {"method": "r²SCAN+rVV10", "program": "our DFT code", "energy_above_hull_meV_per_atom": 8, "magnetic_order": "none"}, "notes_on_the_results": {"notes": ["The remaining notes are on the crystal's structure and ground state.", "The ground state's bands, in r²SCAN+rVV10, touch or overlap only slightly, and that functional can close a real gap.", "Spin–orbit coupling takes the ground state's density of states at the Fermi level from 0.07 to 0.11 per eV per atom."]}, "run_times": {"this_property": ["Our DFT code, r²SCAN+rVV10 single point with Bader charges (13 atoms, 242 k-points): 21 s on 16 vCPUs (AMD EPYC)."]}}